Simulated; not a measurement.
{"material": "Hf₂Cu on 3C-SiC(110)", "family": "contacts to silicon carbide", "design": {"semiconductor": "3C-SiC", "face": "(110)", "contact": "Hf2Cu"}, "name": "Hf₂Cu on 3C-SiC(110)", "semiconductor": "3C-SiC", "semiconductor_face": "(110)", "contact": "Hf2Cu", "contact_structure": "relaxed from COD 1524980", "contact_space_group": "I4/mmm", "spin": "none, so any magnetic order is left out", "terminating_element": null, "segregated_element": null, "method": "Periodic cells of alternating semiconductor and contact, each with two interfaces and its own orientation of the contact, which takes the strain. The learned potential PET-MAD chose each cell's endings and arrangement. Our DFT code then relaxed all but the semiconductor's middle in r²SCAN (PAW, 480 eV). A barrier joins r²SCAN's Fermi level to the bulk's HSE06 band edges through the electrostatic potential in that middle, with spin–orbit coupling in the valence edge. It and the interface energy are means of the cell's two interfaces. The interface energy is against the bulk semiconductor and the strained contact, whose strain energy is the learned potential's, at the chemical potentials given, which are in the middle of any range that is left free, and against the pure element for any added atoms. That with no reservoir has each cell at the potentials that favour it least, of those that the two crystals allow. A relaxation has settled once its forces are under 0.12 eV/Å and the next step promises under 0.03 eV, or once they are under 0.35 eV/Å and two steps have gained under 0.03 eV.", "check_against_measurements": {"summary": "This method failed its comparison with measurements on such contacts. Against 8 published barriers of cleanly laid or reacted contacts on bare 6H-SiC, it was 0.39 eV off (root mean square), and 0.18 eV too high on average. Seven more, on oxygen-covered 3C-SiC, were 0.71 eV too low. Over all 15, the difference between two contacts was 0.51 eV off, which is worse than the 0.41 eV of predicting none, and had the right sign in only 12 of 23 pairs that differ by 0.2 eV or more. Most compounds, and interface energies, are unchecked. The calculated gaps are 0.11 to 0.14 eV under the measured ones in Hara's thesis (Kyoto University). So these values are this method's, and aren't known to be a real contact's.", "properties": {}}, "notes": ["with one cell, the barrier is that of the arrangement found, and another search could give a different one", "every interface is clean and at 0 K; the search lets the outer 3 to 4 Å of each crystal mix, which for a reactive metal can take up most or all of the contact, as that may be only 11 Å thick", "the search is short and can miss the lowest arrangement, and the barriers have no image lowering or band bending", "the k-mesh is shifted to leave out the zone's centre, so states at a band's very edge aren't sampled; a negative barrier means that the Fermi level lies in the band, and its size is rough", "VASP supplied the band edges' small steps from the k-mesh to the true extrema, and the spin–orbit shift"], "electron_barrier_eV": 0.41, "hole_barrier_eV": 1.81, "hse06_band_gap_eV": 2.22, "interface_energy_J_per_m2": 1.29, "interface_energy_with_no_reservoir_J_per_m2": 1.5, "values_are": "means over the cells", "cells_without_a_result": 0, "barrier_standard_error_eV": 0.27, "barrier_standard_error_is": "from the 0.27 eV by which such a contact's cells usually scatter", "chemical_potentials_against_the_elements_eV": {"Si": -0.36, "C": -0.36, "Hf": -0.12, "Cu": -0.23}, "cells": [{"contact_face": "(101)", "contact_strains_percent": [3.6, -5.7], "area_angstrom2": 53.6, "formula": "C60Cu12Hf30Si58", "electron_barrier_eV": 0.41, "hole_barrier_eV": 1.81, "interface_energy_J_per_m2": 1.29, "k_mesh": [6, 4, 1], "largest_force_eV_per_angstrom": 0.087, "relaxation_settled": true, "thickest_mixed_layer_angstrom": 0.8, "contact_atoms": 42, "contact_atoms_over_3.6_angstrom_from_the_semiconductors": 28, "structure_from_the_learned_potential": {"lattice_angstrom": [[-6.157, 0.0, 0.0], [-3.079, -8.707, 0.0], [-2.061, -1.49, 37.462]], "species": ["Hf", "Hf", "Hf", "Cu", "Cu", "Cu", "Hf", "Hf", "Hf", "C", "Hf", "Hf", "Hf", "C", "C", "C", "Si", "Si", "C", "C", "Si", "Si", "Si", "C", "C", "Si", "Si", "C", "C", "Si", "Si", "C", "C", "Si", "C", "C", "C", "Si", "Si", "Si", "C", "Si", "Si", "C", "Si", "C", "Si", "C", "Si", "C", "Si", "C", "Si", "C", "Si", "C", "Si", "C", "Si", "C", "Si", "C", "Si", "C", "Si", "C", "Si", "C", "Si", "C", "Si", "C", "Si", "C", "Si", "C", "Si", "C", "Si", "C", "Si", "C", "Si", "C", "Si", "C", "Si", "C", "Si", "C", "Si", "C", "Si", "C", "Si", "C", "Si", "C", "Si", "C", "Si", "C", "Si", "C", "Si", "C", "Si", "Si", "Si", "Si", "C", "C", "C", "C", "C", "C", "Si", "Si", "C", "Si", "C", "Si", "Si", "Si", "Si", "Si", "C", "C", "C", "C", "Hf", "Hf", "Hf", "Hf", "Hf", "Hf", "Cu", "Cu", "Cu", "Hf", "Hf", "Hf", "Hf", "Hf", "Hf", "Cu", "Cu", "Cu", "Hf", "Hf", "Hf", "Hf", "Hf", "Hf", "Cu", "Cu", "Cu", "Hf", "Hf", "Hf"], "cartesian_positions_angstrom": [[-0.704, -1.777, -15.886], [-1.749, -4.715, -15.742], [-2.851, -7.551, -15.642], [-4.544, -0.887, -14.727], [-6.466, -6.652, -14.631], [-5.555, -3.529, -14.43], [-2.754, -2.685, -13.91], [-3.971, -5.544, -13.691], [-4.663, -8.618, -13.345], [-5.855, -6.687, -12.748], [-7.228, -4.83, -12.419], [-7.721, -7.98, -12.329], [-4.945, -2.4, -11.946], [-3.15, -0.997, -11.774], [-6.336, -0.786, -11.654], [-3.19, -5.36, -11.641], [-1.581, -2.083, -11.56], [-4.895, -6.209, -11.246], [-1.517, -3.309, -10.066], [-7.707, -7.659, -10.056], [-3.084, -4.363, -10.03], [-6.182, -8.723, -10.04], [-3.144, -8.627, -10.005], [-4.574, -3.255, -9.963], [-4.696, -7.559, -9.947], [-6.045, -4.368, -9.931], [-7.696, -6.557, -8.529], [-3.06, -1.107, -8.501], [-6.173, -1.08, -8.498], [-1.526, -2.194, -8.484], [-4.613, -2.162, -8.479], [-3.071, -5.453, -8.489], [-6.172, -5.449, -8.413], [-4.63, -6.518, -8.403], [-7.694, -7.626, -6.956], [-1.542, -3.261, -6.937], [-4.619, -3.257, -6.931], [-3.078, -4.354, -6.939], [-6.153, -8.712, -6.94], [-3.077, -8.712, -6.931], [-4.615, -7.625, -6.905], [-6.163, -4.344, -6.902], [-7.695, -6.537, -5.4], [-6.155, -1.09, -5.392], [-4.616, -6.529, -5.376], [-3.079, -1.087, -5.396], [-4.616, -2.177, -5.386], [-6.158, -5.444, -5.381], [-1.541, -2.173, -5.389], [-3.076, -5.441, -5.397], [-6.157, -4.354, -3.848], [-7.696, -7.619, -3.848], [-3.079, -4.354, -3.848], [-4.618, -7.619, -3.848], [-3.079, 0.0, -3.848], [-4.618, -3.265, -3.848], [0.0, 0.0, -3.848], [-1.539, -3.265, -3.848], [-4.618, -2.177, -2.309], [-6.157, -5.442, -2.309], [-1.539, -2.177, -2.309], [-3.079, -5.442, -2.309], [-4.618, -6.531, -2.309], [-3.079, -1.088, -2.309], [-7.696, -6.531, -2.309], [-6.157, -1.088, -2.309], [-3.079, 0.0, -0.77], [-4.618, -3.265, -0.77], [0.0, 0.0, -0.77], [-1.539, -3.265, -0.77], [-3.079, -4.354, -0.77], [-4.618, -7.619, -0.77], [-6.157, -4.354, -0.77], [-7.696, -7.619, -0.77], [-4.618, -6.531, 0.77], [-3.079, -1.088, 0.77], [-7.696, -6.531, 0.77], [-6.157, -1.088, 0.77], [-1.539, -2.177, 0.77], [-3.079, -5.442, 0.77], [-4.618, -2.177, 0.77], [-6.157, -5.442, 0.77], [-3.079, -4.354, 2.309], [-4.618, -7.619, 2.309], [-6.157, -4.354, 2.309], [-7.696, -7.619, 2.309], [0.0, 0.0, 2.309], [-1.539, -3.265, 2.309], [-3.079, 0.0, 2.309], [-4.618, -3.265, 2.309], [-1.539, -2.177, 3.848], [-3.079, -5.442, 3.848], [-4.618, -2.177, 3.848], [-6.157, -5.442, 3.848], [-7.696, -6.531, 3.848], [-6.157, -1.088, 3.848], [-4.618, -6.531, 3.848], [-3.079, -1.088, 3.848], [0.0, 0.003, 5.392], [-1.539, -3.27, 5.379], [-3.08, 0.004, 5.389], [-4.619, -3.269, 5.383], [-6.156, -4.362, 5.392], [-7.697, -7.619, 5.391], [-3.08, -4.362, 5.394], [-4.618, -7.621, 5.394], [-1.54, -2.164, 6.89], [-4.621, -2.171, 6.904], [-7.695, -6.543, 6.932], [-4.616, -6.548, 6.938], [-6.153, -5.462, 6.942], [-3.081, -1.08, 6.941], [-3.08, -5.46, 6.949], [-6.159, -1.077, 6.948], [-1.535, -3.284, 8.377], [-4.621, -3.274, 8.411], [-6.16, -4.359, 8.473], [-3.084, -4.351, 8.481], [-7.696, -7.64, 8.495], [-3.082, -0.024, 8.512], [-4.62, -7.648, 8.515], [-9.223, -8.726, 8.522], [-1.474, -2.263, 9.907], [-4.589, -2.198, 9.936], [-4.676, -6.398, 9.95], [-7.728, -6.461, 9.966], [-6.214, -5.36, 10.028], [-3.105, -5.342, 10.058], [-3.05, -1.117, 10.085], [-6.114, -1.112, 10.092], [-1.514, -0.108, 11.522], [-2.988, -3.322, 11.79], [-4.575, -0.1, 12.065], [-3.189, -6.279, 12.125], [-6.064, -2.82, 12.128], [-6.345, -5.914, 12.246], [-4.463, -4.626, 13.624], [-2.744, -1.564, 13.696], [-5.178, -7.681, 13.866], [-6.465, -0.828, 14.455], [-1.434, -3.867, 14.509], [-8.497, -6.718, 14.802], [-4.665, -2.936, 15.521], [-5.657, -5.868, 15.692], [-3.651, -0.107, 15.702], [-2.992, -4.783, 16.667], [-4.22, -7.936, 16.537], [-1.953, -1.992, 16.446], [-6.695, -3.882, 17.737], [-7.691, -6.82, 17.763], [-5.699, -0.982, 17.718], [-3.778, -3.068, 18.582], [-4.76, -6.078, 18.609], [-2.742, -0.254, 18.719], [-2.353, -5.09, 19.619], [-3.206, -8.006, 19.772], [-0.995, -2.012, 19.81], [-5.717, -4.096, 20.7], [-6.801, -6.911, 20.779], [-4.727, -1.173, 20.925]]}, "structure_relaxed_in_r2scan": {"lattice_angstrom": [[-6.157, 0.0, 0.0], [-3.079, -8.707, 0.0], [-2.1, -1.511, 37.482]], "species": ["Hf", "Hf", "Hf", "Cu", "Cu", "Cu", "Hf", "Hf", "Hf", "C", "Hf", "Hf", "Hf", "C", "C", "C", "Si", "Si", "C", "C", "Si", "Si", "Si", "C", "C", "Si", "Si", "C", "C", "Si", "Si", "C", "C", "Si", "C", "C", "C", "Si", "Si", "Si", "C", "Si", "Si", "C", "Si", "C", "Si", "C", "Si", "C", "Si", "C", "Si", "C", "Si", "C", "Si", "C", "Si", "C", "Si", "C", "Si", "C", "Si", "C", "Si", "C", "Si", "C", "Si", "C", "Si", "C", "Si", "C", "Si", "C", "Si", "C", "Si", "C", "Si", "C", "Si", "C", "Si", "C", "Si", "C", "Si", "C", "Si", "C", "Si", "C", "Si", "C", "Si", "C", "Si", "C", "Si", "C", "Si", "C", "Si", "Si", "Si", "Si", "C", "C", "C", "C", "C", "C", "Si", "Si", "C", "Si", "C", "Si", "Si", "Si", "Si", "Si", "C", "C", "C", "C", "Hf", "Hf", "Hf", "Hf", "Hf", "Hf", "Cu", "Cu", "Cu", "Hf", "Hf", "Hf", "Hf", "Hf", "Hf", "Cu", "Cu", "Cu", "Hf", "Hf", "Hf", "Hf", "Hf", "Hf", "Cu", "Cu", "Cu", "Hf", "Hf", "Hf"], "cartesian_positions_angstrom": [[-0.693, -1.77, -15.861], [-1.744, -4.689, -15.75], [-2.823, -7.539, -15.683], [-4.55, -0.858, -14.741], [-6.474, -6.673, -14.647], [-5.482, -3.481, -14.421], [-2.765, -2.661, -13.893], [-3.987, -5.55, -13.694], [-4.634, -8.591, -13.355], [-5.864, -6.68, -12.756], [-7.257, -4.85, -12.438], [-7.709, -7.991, -12.363], [-4.932, -2.402, -11.921], [-3.139, -1.007, -11.784], [-6.337, -0.804, -11.637], [-3.206, -5.334, -11.658], [-1.575, -2.104, -11.583], [-4.893, -6.217, -11.269], [-1.513, -3.298, -10.049], [-7.716, -7.656, -10.056], [-3.082, -4.364, -10.037], [-6.192, -8.719, -10.046], [-3.142, -8.63, -10.008], [-4.582, -3.264, -9.946], [-4.699, -7.56, -9.961], [-6.056, -4.374, -9.933], [-7.699, -6.558, -8.535], [-3.064, -1.103, -8.499], [-6.178, -1.08, -8.488], [-1.53, -2.192, -8.478], [-4.619, -2.16, -8.475], [-3.074, -5.457, -8.489], [-6.174, -5.451, -8.41], [-4.635, -6.524, -8.412], [-7.696, -7.626, -6.954], [-1.544, -3.263, -6.93], [-4.622, -3.258, -6.926], [-3.079, -4.357, -6.943], [-6.155, -8.711, -6.945], [-3.079, -8.713, -6.933], [-4.616, -7.624, -6.904], [-6.165, -4.347, -6.905], [-7.696, -6.538, -5.402], [-6.157, -1.09, -5.388], [-4.618, -6.53, -5.379], [-3.08, -1.086, -5.394], [-4.617, -2.178, -5.389], [-6.159, -5.444, -5.377], [-1.542, -2.174, -5.39], [-3.078, -5.443, -5.394], [-6.157, -4.354, -3.848], [-7.696, -7.619, -3.848], [-3.079, -4.354, -3.848], [-4.618, -7.619, -3.848], [-3.079, 0.0, -3.848], [-4.618, -3.265, -3.848], [0.0, 0.0, -3.848], [-1.539, -3.265, -3.848], [-4.618, -2.177, -2.309], [-6.157, -5.442, -2.309], [-1.539, -2.177, -2.309], [-3.079, -5.442, -2.309], [-4.618, -6.531, -2.309], [-3.079, -1.088, -2.309], [-7.696, -6.531, -2.309], [-6.157, -1.088, -2.309], [-3.079, 0.0, -0.77], [-4.618, -3.265, -0.77], [0.0, 0.0, -0.77], [-1.539, -3.265, -0.77], [-3.079, -4.354, -0.77], [-4.618, -7.619, -0.77], [-6.157, -4.354, -0.77], [-7.696, -7.619, -0.77], [-4.618, -6.531, 0.77], [-3.079, -1.088, 0.77], [-7.696, -6.531, 0.77], [-6.157, -1.088, 0.77], [-1.539, -2.177, 0.77], [-3.079, -5.442, 0.77], [-4.618, -2.177, 0.77], [-6.157, -5.442, 0.77], [-3.079, -4.354, 2.309], [-4.618, -7.619, 2.309], [-6.157, -4.354, 2.309], [-7.696, -7.619, 2.309], [0.0, 0.0, 2.309], [-1.539, -3.265, 2.309], [-3.079, 0.0, 2.309], [-4.618, -3.265, 2.309], [-1.539, -2.177, 3.848], [-3.079, -5.442, 3.848], [-4.618, -2.177, 3.848], [-6.157, -5.442, 3.848], [-7.696, -6.531, 3.848], [-6.157, -1.088, 3.848], [-4.618, -6.531, 3.848], [-3.079, -1.088, 3.848], [0.002, 0.006, 5.394], [-1.538, -3.267, 5.375], [-3.079, 0.005, 5.392], [-4.618, -3.266, 5.378], [-6.155, -4.36, 5.394], [-7.695, -7.616, 5.389], [-3.078, -4.36, 5.394], [-4.616, -7.618, 5.391], [-1.536, -2.161, 6.892], [-4.618, -2.167, 6.904], [-7.692, -6.542, 6.938], [-4.614, -6.543, 6.94], [-6.152, -5.455, 6.944], [-3.078, -1.076, 6.936], [-3.076, -5.455, 6.943], [-6.156, -1.071, 6.946], [-1.531, -3.273, 8.372], [-4.615, -3.264, 8.404], [-6.155, -4.349, 8.479], [-3.079, -4.345, 8.478], [-7.692, -7.636, 8.496], [-3.076, -0.022, 8.517], [-4.618, -7.636, 8.51], [-9.222, -8.722, 8.532], [-1.484, -2.281, 9.919], [-4.573, -2.211, 9.94], [-4.674, -6.397, 9.966], [-7.714, -6.46, 9.978], [-6.202, -5.33, 10.051], [-3.091, -5.316, 10.062], [-3.049, -1.103, 10.1], [-6.117, -1.12, 10.111], [-1.512, -0.089, 11.544], [-2.983, -3.277, 11.837], [-4.595, -0.083, 12.033], [-3.184, -6.257, 12.097], [-6.051, -2.89, 12.087], [-6.336, -5.953, 12.274], [-4.472, -4.659, 13.647], [-2.826, -1.519, 13.703], [-5.183, -7.686, 13.895], [-6.48, -0.86, 14.439], [-1.406, -3.87, 14.502], [-8.479, -6.749, 14.755], [-4.683, -2.925, 15.534], [-5.67, -5.854, 15.72], [-3.662, -0.079, 15.762], [-2.981, -4.803, 16.648], [-4.197, -7.923, 16.519], [-1.958, -1.985, 16.421], [-6.721, -3.879, 17.731], [-7.685, -6.814, 17.791], [-5.707, -0.988, 17.731], [-3.812, -3.101, 18.582], [-4.77, -6.076, 18.655], [-2.766, -0.258, 18.738], [-2.379, -5.1, 19.646], [-3.165, -7.991, 19.806], [-1.026, -2.049, 19.826], [-5.737, -4.118, 20.725], [-6.8, -6.942, 20.778], [-4.715, -1.207, 20.923]]}}], "notes_on_the_results": {"notes": ["the search could add or remove atoms at the chemical potentials given, as if from a reservoir, and the interface energy includes what that gained; had the two crystals been their only source, with pure elements left over, the same cells would give 1.50 J/m², or less if those elements reacted in turn"]}, "run_times": ["structure search with the learned potential PET-MAD (160 atoms): 809 s on 16 vCPUs (AMD EPYC).", "r²SCAN relaxation in our DFT code (160 atoms): 189 s on 16 vCPUs (Intel Xeon).", "r²SCAN single point in our DFT code (160 atoms): 1,849 s on 16 vCPUs (Intel Xeon)."]}